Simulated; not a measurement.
{"formula": "GeSe2", "space_group": "I-42d", "property": "a dopant's or impurity's charge states, levels and formation energy", "of": {"defect": "Sb on Se's site"}, "series": ["Guests on Se's site in GeSe2 (I-42d)", "Sb on Se's site in different crystals"], "results": {"r²SCAN+rVV10": {"method": {"name": "r²SCAN+rVV10 supercell at one k-point, searched from several starting structures in PBEsol, corrected for its size, and set against HSE06's band edges, with the energies of the states that are stable or nearly so from a larger supercell of 96 atoms", "program": "VASP 6.6.1 for the supercells and the alignment of the band edges, and our DFT code for the host's permittivities, gap in HSE06 and competing phases, with our own scripts for the search, the relaxations and the size correction", "known_error": "As it's run here, 23 levels of single acceptors were 0.20 eV from measured ones on average, or 48% of their mean depth, and mostly too deep. It gave no value for 1 more, which may be the harder ones. The tests of the method as it's run here weren't blind: the calculation, and our rules for which values count, were refined after results on those cases had been seen, though nothing was fitted to them. With earlier builds and no larger supercell, a blind test missed our pass mark on 15 acceptors, whose depths were 0.20 eV from measured ones on average (75% of the mean depth), and mostly too large. Formation energies were checked only for 8 interstitial 3d metals in Si, and were 0.43 eV (16%) from measured ones on average, and mostly too low.", "formation_energies": "They are VASP's, all lowered by 0.01 eV, which is our DFT code's difference from it on single points at a charge of 0, each with its own elements. That is because VASP's PAW files here are lighter."}, "values": {"host_band_gap_in_HSE06_eV": 2.38, "stable_charges": [1, 0, -1], "transition_levels": [{"charges": "+1/0", "above_valence_band_eV": 0.76, "below_conduction_band_eV": 1.61}, {"charges": "0/-1", "above_valence_band_eV": 1.59, "below_conduction_band_eV": 0.78}], "formation_energy_with_fermi_level_at_valence_band_top_eV": {"+1": 0.26, "0": 1.02, "-1": 2.61}, "formation_energy_with_fermi_level_in_mid_gap_eV": 1.02, "growth_for_these_energies": {"favours_the_defect": "most", "chemical_potentials_from_elements_at_0_K_eV": {"Sb": -0.09, "Se": -0.42}, "in_equilibrium_with": ["solid GeSe from Alexandria", "solid Sb₂Se₃ from the Materials Project"]}, "unpaired_electrons": {"+1": 0, "0": 1, "-1": 0}}, "bader_charges": {"method": "Bader's partition of r²SCAN+rVV10's density in our DFT code, on VASP's structures and spins, in units of e. They are usually much smaller than formal charges.", "by_the_cell's_charge": {"+1": {"guest": 0.61, "atom_that_it_replaces": -0.5, "nearest_neighbours": [{"element": "Ge", "count": 2, "mean_charge": 0.7, "in_the_perfect_crystal": 1.01}, {"element": "Se", "count": 2, "mean_charge": -0.49, "in_the_perfect_crystal": -0.5}]}, "0": {"guest": 0.32, "atom_that_it_replaces": -0.5, "nearest_neighbours": [{"element": "Ge", "count": 2, "mean_charge": 0.69, "in_the_perfect_crystal": 1.01}]}, "−1": {"guest": 0.12, "atom_that_it_replaces": -0.5, "nearest_neighbours": [{"element": "Ge", "count": 2, "mean_charge": 0.67, "in_the_perfect_crystal": 1.01}]}}}, "second_code": {"method": "Our DFT code repeated the stable states in r²SCAN+rVV10 as single points on VASP's structures and spins, with its own PAW files and its own energies of the elements. It then searched each for a lower electronic state, with the spin free and the atoms held. The structures, the band edges, any change in a larger supercell and any hydrogen-like estimate are taken from the first calculation, so those aren't checked.", "levels_above_valence_band": {"(+1/0)": {"VASP_eV": 0.76, "dft_eV": 0.75, "difference_as_percent_of_the_gap": -0.5}, "(0/−1)": {"VASP_eV": 1.59, "dft_eV": 1.58, "difference_as_percent_of_the_gap": -0.2}}, "formation_energy_from_the_elements_in_mid_gap": {"VASP_eV": 1.36, "dft_eV": 1.35, "difference_as_percent": -0.6}, "search_by_charge": {"+1": "It found no state more than 0.05 eV lower.", "0": "It found no state more than 0.05 eV lower.", "−1": "It found no state more than 0.05 eV lower."}}, "g0w0": {"method": "Our DFT code ran G₀W₀ from r²SCAN, without spin–orbit coupling, on the host's own cell, with a k-mesh of 4×4×4, and on the defect's closed shells, with the supercell's 48 sites and one k-point. A closed shell's quasiparticle gives the level with the atoms held, and our own code corrects that for the cell's size, taking its charge as a point. VASP's energy of the relaxation that follows is added where an electron leaves, and subtracted where one arrives. A level that takes several electrons at once is the mean of its steps. These levels weren't converged in the cell's size or checked against measurements, and a d or f level can depend strongly on the functional from which G₀W₀ starts.", "host's_gap_eV": 2.7, "levels": {"(+1/0)": {"r²SCAN+rVV10's_level_as_percent_of_HSE06's_gap": 32, "G₀W₀'s_level_above_its_valence_band_eV": 0.93, "as_percent_of_its_gap": 34, "steps": [{"from_charge": 1, "to_charge": 0, "change_in_a_larger_supercell_eV": -0.08}]}, "(0/−1)": {"r²SCAN+rVV10's_level_as_percent_of_HSE06's_gap": 67, "G₀W₀'s_level_above_its_valence_band_eV": 1.78, "as_percent_of_its_gap": 66, "steps": [{"from_charge": -1, "to_charge": 0, "change_in_a_larger_supercell_eV": 0.05}]}}}}, "HSE06": {"method": {"name": "HSE06 supercell at one k-point, with the atoms relaxed from where r²SCAN+rVV10 left them after a search in PBEsol, and corrected for its size, with r²SCAN+rVV10's changes of energy in a larger supercell of 96 atoms", "program": "Our DFT code, after the semilocal runs in VASP 6.6.1, with our own scripts for the search, the relaxations and the size correction", "known_error": "As it's run here, 22 levels of single acceptors were 0.12 eV from measured ones on average, or 29% of their mean depth. It gave no value for 2 more, which may be the harder ones. The tests of the method as it's run here weren't blind: the calculation, and our rules for which values count, were refined after results on those cases had been seen, though nothing was fitted to them."}, "values": {"host_band_gap_eV": 2.45, "stable_charges": [1, 0, -1], "transition_levels": [{"charges": "+1/0", "above_valence_band_eV": 0.81, "below_conduction_band_eV": 1.63}, {"charges": "0/-1", "above_valence_band_eV": 1.67, "below_conduction_band_eV": 0.78}]}}, "DD-RSH-CAM": {"method": {"name": "DD-RSH-CAM supercell at one k-point, with the atoms relaxed from where r²SCAN+rVV10 left them after a search in PBEsol, and corrected for its size, with r²SCAN+rVV10's changes of energy in a larger supercell of 96 atoms", "program": "Our DFT code, after the semilocal runs in VASP 6.6.1, with our own scripts for the search, the relaxations and the size correction", "known_error": "As it's run here, 20 levels of single acceptors were 0.53 eV from measured ones on average, or 122% of their mean depth, and mostly too deep. We count that as a miss. It gave no value for 4 more, which may be the harder ones. The tests of the method as it's run here weren't blind: the calculation, and our rules for which values count, were refined after results on those cases had been seen, though nothing was fitted to them."}, "values": {"host_band_gap_eV": 2.85, "stable_charges": [1, 0, -1], "transition_levels": [{"charges": "+1/0", "above_valence_band_eV": 1.0, "below_conduction_band_eV": 1.85}, {"charges": "0/-1", "above_valence_band_eV": 1.88, "below_conduction_band_eV": 0.97}], "capture_of_a_carrier": {"charge_before": -1, "captures": "hole", "zero_phonon_line_eV": 1.88, "mean_phonon_energy_meV": 26, "huang_rhys_factor": 9.0, "classical_barrier_to_nonradiative_capture_eV": 2.92, "emission_peak_if_radiative_eV": 1.65, "emission_width_at_300_K_eV": 0.27}}}}, "formation_energy_from_the_elements_in_mid_gap": {"about": "The guest comes from its element at 0 K, and any atom that it replaces returns to its own, so no compound limits their chemical potentials. The Fermi level is in the middle of HSE06's gap, and each method has its own lowest charge there. The elements have r²SCAN's structures and magnetic orders in each method, but for weak moments and moves worth under 0.05 eV, and any change that r²SCAN found in a larger supercell is added in each. Unless it's noted otherwise, the r²SCAN and rev-vdW-DF2 values are VASP's, shifted by our DFT code's difference from it on single points in r²SCAN. The HSE06 value comes from the same code and supercells as its levels, with no dispersion forces. The rev-vdW-DF2 value comes from single points in VASP on r²SCAN's structures and spins, at each charge within 0.5 eV of the lowest in r²SCAN. HSE06's and rev-vdW-DF2's formation energies haven't been checked against measurements.", "r²SCAN+rVV10": {"program": "VASP, shifted towards our DFT code", "charge": 0, "energy_eV": 1.35}, "HSE06": {"program": "our DFT code", "charge": 0, "energy_eV": 1.46, "by_charge_with_fermi_level_at_valence_band_top_eV": {"+1": 0.64, "0": 1.46, "−1": 3.12}}, "rev-vdW-DF2": {"program": "VASP, shifted towards our DFT code", "charge": 0, "energy_eV": 1.22}, "agreement": {"on_the_sign": "they agree", "spread_eV": 0.24, "spread_as_percent_of_the_mean_size": 18}}, "explaining_quantities": {"about": "These are for the first supercell, and the charges that came out stable, except those whose energy is only an estimate. Each functional relaxes from the last one's structure, and stops once it's predicted to gain under 8 meV more (16 in r²SCAN, after its first step), so distances may be a few hundredths of an Å off its own minimum, or still the last one's. One k-point can split bonds that should be equal, by as much as 6% for a soft centre in a narrow gap, and so a splitting of that size doesn't show a real distortion. A guest's move off its site may be false too. Orbitals are Kohn–Sham ones at the supercell's one k-point, which misses the band edges, and count from that functional's own valence-band top with no correction for the cell's charge, so they aren't transition levels. The nearest atoms needn't all be bonded.", "host_band_edges_on_r²SCAN+rVV10's_structure_with_the_mean_potentials_aligned": {"r²SCAN+rVV10": {"valence_band_top_eV": 0.0, "conduction_band_bottom_eV": 1.8}, "HSE06": {"valence_band_top_eV": -0.28, "conduction_band_bottom_eV": 2.09}}, "host_static_permittivity_in_r²SCAN_principal_values": [9.4, 9.4, 10.5], "r²SCAN+rVV10": {"moments_and_shares": "within VASP's atomic spheres", "nearest_atoms_of_the_replaced_atom_Å": {"Ge": [2.37, 2.37]}, "by_charge": {"+1": {"nearest_atoms_Å": {"Ge": [2.7, 2.83], "Se": [3.01, 3.11, 3.33]}, "guest_off_its_site_Å": 0.94, "largest_move_of_a_host_atom_Å": 0.7, "the_cell's_moment_μB": 0, "highest_filled_orbital": {"eV": 0.0, "percent_on_the_guest": 8}, "lowest_empty_orbital": {"eV": 1.33, "percent_on_the_guest": 32}}, "0": {"nearest_atoms_Å": {"Ge": [2.63, 2.63]}, "guest_off_its_site_Å": 0.48, "largest_move_of_a_host_atom_Å": 0.19, "the_cell's_moment_μB": 1, "moment_on_the_guest_μB": 0.32, "highest_filled_orbital": {"eV": 0.31, "percent_on_the_guest": 41}, "lowest_empty_orbital": {"eV": 1.29, "percent_on_the_guest": 43}}, "-1": {"nearest_atoms_Å": {"Ge": [2.55, 2.56]}, "guest_off_its_site_Å": 0.36, "largest_move_of_a_host_atom_Å": 0.26, "the_cell's_moment_μB": 0, "highest_filled_orbital": {"eV": 0.91, "percent_on_the_guest": 39}, "lowest_empty_orbital": {"eV": 2.04, "percent_on_the_guest": 2}}}}, "HSE06": {"moments_and_shares": "Hirshfeld's and Voronoi's, in our DFT code", "nearest_atoms_of_the_replaced_atom_Å": {"Ge": [2.36, 2.36]}, "by_charge": {"+1": {"nearest_atoms_Å": {"Ge": [2.68, 2.81], "Se": [2.96, 3.13, 3.34]}, "guest_off_its_site_Å": 0.93, "largest_move_of_a_host_atom_Å": 0.73, "the_cell's_moment_μB": 0, "highest_filled_orbital": {"eV": 0.02, "percent_on_the_guest": 11}, "lowest_empty_orbital": {"eV": 1.87, "percent_on_the_guest": 35}}, "0": {"nearest_atoms_Å": {"Ge": [2.61, 2.62]}, "guest_off_its_site_Å": 0.47, "largest_move_of_a_host_atom_Å": 0.19, "the_cell's_moment_μB": 1, "moment_on_the_guest_μB": 0.64, "highest_filled_orbital": {"eV": 0.39, "percent_on_the_guest": 46}, "lowest_empty_orbital": {"eV": 1.81, "percent_on_the_guest": 48}}, "-1": {"nearest_atoms_Å": {"Ge": [2.54, 2.55]}, "guest_off_its_site_Å": 0.37, "largest_move_of_a_host_atom_Å": 0.2, "the_cell's_moment_μB": 0, "highest_filled_orbital": {"eV": 1.14, "percent_on_the_guest": 48}, "lowest_empty_orbital": {"eV": 2.74, "percent_on_the_guest": 2}}}}, "DD-RSH-CAM": {"moments_and_shares": "Hirshfeld's and Voronoi's, in our DFT code", "nearest_atoms_of_the_replaced_atom_Å": {"Ge": [2.36, 2.36]}, "by_charge": {"+1": {"nearest_atoms_Å": {"Ge": [2.69, 2.8], "Se": [2.97, 3.12, 3.35]}, "guest_off_its_site_Å": 0.93, "largest_move_of_a_host_atom_Å": 0.75, "the_cell's_moment_μB": 0, "highest_filled_orbital": {"eV": 0.05, "percent_on_the_guest": 12}, "lowest_empty_orbital": {"eV": 2.2, "percent_on_the_guest": 36}}, "0": {"nearest_atoms_Å": {"Ge": [2.61, 2.63]}, "guest_off_its_site_Å": 0.46, "largest_move_of_a_host_atom_Å": 0.2, "the_cell's_moment_μB": 1, "moment_on_the_guest_μB": 0.65, "highest_filled_orbital": {"eV": 0.45, "percent_on_the_guest": 48}, "lowest_empty_orbital": {"eV": 2.15, "percent_on_the_guest": 49}}, "-1": {"nearest_atoms_Å": {"Ge": [2.54, 2.54]}, "guest_off_its_site_Å": 0.36, "largest_move_of_a_host_atom_Å": 0.18, "the_cell's_moment_μB": 0, "highest_filled_orbital": {"eV": 1.24, "percent_on_the_guest": 49}, "lowest_empty_orbital": {"eV": 3.14, "percent_on_the_guest": 3}}}}}, "structure": {"host": {"relaxed_in": "r²SCAN+rVV10", "relaxed_by": "our DFT code", "cell": {"a": 5.793, "c": 9.642}, "sites": [["Ge", "4a", 0, 0, 0], ["Se", "8d", 0.2477, 0.25, 0.125]], "starting_structure": "a calculated one from the Materials Project"}, "defect_in_r²SCAN+rVV10": {"supercell_vectors_Å": [[-11.586, 0.0, 0.0], [0.0, -11.586, 0.0], [-5.793, -5.793, 9.642]], "the_16_nearest_atoms_from_the_guest_by_charge_Å": {"+1": [["Ge", -1.96, -0.95, -1.59], ["Ge", -1.73, 2.09, 0.8], ["Se", 1.81, 0.63, -2.32], ["Se", -0.73, -2.18, 2.1], ["Se", 2.36, -2.33, -0.3], ["Se", 2.44, 0.85, 2.23], ["Se", -0.72, -2.43, -2.99], ["Se", -3.32, 0.75, 2.03], ["Ge", 3.68, -0.67, -1.38], ["Ge", 0.73, -0.88, -3.96], ["Ge", 0.87, 2.26, 3.38], ["Se", -3.54, -2.25, -0.38], ["Se", -0.55, 3.66, 2.14], ["Se", -3.38, 0.68, -2.62], ["Ge", -2.12, -3.7, 0.82], ["Se", 2.39, 3.66, -0.27]], "0": [["Ge", -1.8, -1.3, -1.4], ["Ge", -1.73, 1.68, 1.05], ["Se", 2.57, 0.3, 2.37], ["Se", -0.46, -2.7, 2.24], ["Se", 2.47, 0.18, -2.61], ["Se", 2.51, -2.73, -0.19], ["Se", -0.46, -2.77, -2.74], ["Se", -3.26, 0.25, 2.22], ["Se", -0.41, 3.18, 2.36], ["Se", 2.53, 3.12, -0.14], ["Se", -0.39, 3.09, -2.59], ["Ge", 1.05, 1.74, 3.52], ["Se", -3.26, 0.21, -2.54], ["Ge", 1.03, -1.3, -3.83], ["Se", -3.31, -2.75, -0.24], ["Ge", 3.93, -1.22, -1.36]], "-1": [["Ge", -1.76, 1.29, 1.33], ["Ge", -1.67, -1.59, -1.11], ["Se", -0.23, 2.62, -2.11], ["Se", 2.62, -0.19, -2.41], ["Se", 2.65, -0.1, 2.6], ["Se", 2.62, 2.78, 0.12], ["Se", -0.36, 2.76, 2.64], ["Se", -0.3, -3.02, 2.47], ["Se", -0.34, -3.07, -2.43], ["Se", -3.19, -0.17, -2.3], ["Se", 2.58, -3.04, 0.09], ["Ge", 1.12, -1.64, -3.58], ["Se", -3.22, -0.15, 2.54], ["Ge", 1.14, 1.34, 3.76], ["Se", -3.27, 2.83, 0.28], ["Se", -3.19, -3.09, 0.01]]}}}, "notes": {"on all the methods": ["Charges from +1 to −1 were calculated, in a supercell of 48 atoms whose images lie 11.6 Å apart. There, at one mean-value k-point, away from Γ, VASP relaxed 45 defect structures with PBEsol, and then, with r²SCAN+rVV10, the best at each charge that the defect held. A relaxation stops, often at its first step in the second functional, once it is predicted to gain under 4 meV more in the first or 8 meV in the second (16 after its first step), and that gain is counted. One that runs out of steps may have up to 50 meV left. The size correction (after Kumagai and Oba) uses a static permittivity of 9.4 to 10.5 by axis. Of the structures in PBEsol, 28 began from random distortions, at charges of +1, 0 and −1. Where PBEsol left other forms near the best there, the lowest few were relaxed in r²SCAN+rVV10 too. Last, two in PBEsol began from the best structure of a nearby charge. That stage found no clearly lower state that is counted. Since the first supercell's size can decide between close structures, four more of them, at charges of 0 and −1, were relaxed in r²SCAN+rVV10 in a larger one too. No clearly lower state came of that.", "Only the nearest neighbours are listed, so longer bonds may be left out.", "Every value leaves out spin–orbit coupling, which in r²SCAN+rVV10 narrows the host's gap by 0.06 eV (4%).", "The host was relaxed with its symmetry kept. On a coarser k-mesh that both codes took, VASP's gap with the supercell's PAW files differs from our DFT code's in HSE06 by +0.000 eV (+0.0%), and in DD-RSH-CAM by −0.019 eV (−0.7%).", "DD-RSH-CAM's share of exact exchange comes from the electronic permittivity in r²SCAN, and wasn't made self-consistent. Fitted to the screening in the random-phase approximation on r²SCAN's bands, its inverse range is 1.19 Å⁻¹.", "The search can still miss a lower structure. In 91 settled defects of a random sample, twelve further random starting structures at each charge that they held lowered the least energy at some Fermi level by over 0.1 eV in 11, in r²SCAN's first supercell. The median of those falls was 0.4 eV (17% of the gap), and the largest 1.9 eV. Counting unstable charges too, 27 of 424 states fell by over 0.1 eV. This record's values include no such further random structures.", "To scale any error here, 0.1 eV is 4.2% of this crystal's gap in HSE06. The tests and other runs of ours that the methods' notes cite mostly used earlier builds of the programs."], "on r²SCAN+rVV10": ["Aligned by the mean electrostatic potential, HSE06's valence-band top lies 0.28 eV below r²SCAN+rVV10's, and its conduction-band bottom 0.29 eV above r²SCAN+rVV10's, whose gap is 1.80 eV with the supercell's settings. Unless it is said below, a deep level stays put while those edges move, so its depth changes by that edge's shift.", "With r²SCAN+rVV10, VASP also relaxed the states that are stable or nearly so in a larger supercell, of 96 atoms whose images lie 15.1 Å apart, and corrected them likewise. That changed their energies by +0.06 eV at +1, −0.02 eV at 0 and +0.03 eV at −1. The results include those changes, while the structures and the relaxation that follows a capture are the first cell's. Any other charge takes the change of the nearest one that was repeated. Counting from the valence-band top, the first cell alone gave (+1/0) at 0.84 eV; (0/−1) at 1.54 eV.", "At a charge of −1, it has 2 Ge at 2.56 Å, where Se had 2 Ge at 2.37 Å, and lies 0.4 Å off the site. At a charge of 0, with one unpaired electron and 61% of the atoms' spin on one Sb, it has 2 Ge at 2.63 Å, where Se had 2 Ge at 2.37 Å, and lies 0.5 Å off the site. At a charge of +1, it has 2 Ge at 2.70 to 2.83 Å and 2 Se at 3.01 to 3.11 Å, where Se had 2 Ge at 2.37 Å, and lies 0.9 Å off the site.", "Of that relaxation, 0.06 eV is the correction for the cell's size, mostly for the ions' polarisation beyond it. The motion and its forces are only those within the cell. By the forces that set off that motion, the phonons' mean energy is 22 meV, and so the Huang–Rhys factor is 13. That makes the band 0.18 eV wide at half its height in the cold, and 0.29 eV at 300 K. The two states' parabolas cross 1.6 eV up, which is the classical barrier to capture without light. Any error in HSE06's gap passes into these energies. Stiff modes rule the phonons' mean energy, so the Huang–Rhys factor is a lower bound. In our tests of an earlier version of this method in GaN, emission peaks were 0.15 to 0.9 eV too low, or 4 to 26% of its gap.", "The chemical potentials rest on energies at 0 K in r²SCAN+rVV10, by our DFT code, of the elements, the host and any competing phases, each relaxed within its symmetry and searched for lower magnetic states in small cells. Those phases were picked from lists of known and predicted crystals by earlier calculations and learned potentials' estimates, so one may have been missed. Unmeasured cells that seem to be only the host with a little of the guest weren't counted."], "on HSE06": ["Our DFT code then relaxed the perfect cell and three of the defect's structures in HSE06, on the same lattice but without dispersion forces. The perfect cell's atoms moved by up to 0.02 Å, which gained 0.05 eV, and the defect's structures were given the same moves beforehand. The valence-band top and the gap of 2.44 eV are HSE06's by our DFT code for the crystal's own cell, whose atoms were relaxed likewise, but on a k-mesh and with its symmetry kept. That widened the gap by 0.07 eV.", "At each structure's end our DFT code searched for a lower electronic state, with the net spin free. The atoms were held in that search, so it can miss a state that is lower only once they have moved. For the states that count it found none more than 0.03 eV lower.", "With r²SCAN+rVV10, VASP also relaxed the states that are stable or nearly so in a larger supercell, of 96 atoms whose images lie 15.1 Å apart, and corrected them likewise. That changed their energies by +0.06 eV at +1, −0.02 eV at 0 and +0.03 eV at −1. HSE06 wasn't run in that cell, and its energies at those charges are given the same changes. Any other charge takes the change of the nearest one that was repeated.", "At a charge of −1, it has 2 Ge at 2.54 Å, where Se had 2 Ge at 2.36 Å, and lies 0.4 Å off the site. At a charge of 0, with one unpaired electron and 64% of the atoms' spin on one Sb, it has 2 Ge at 2.62 Å, where Se had 2 Ge at 2.36 Å, and lies 0.5 Å off the site. At a charge of +1, it has 2 Ge at 2.68 to 2.81 Å and 2 Se at 2.96 to 3.13 Å, where Se had 2 Ge at 2.36 Å, and lies 0.9 Å off the site, and one Se atom has moved 0.7 Å towards the defect's site.", "The defect's own relaxation in HSE06 gained 0.03 eV at +1, 0.02 eV at 0 and 0.05 eV at −1.", "Of that relaxation, 0.07 eV is the correction for the cell's size, mostly for the ions' polarisation beyond it. The motion and its forces are only those within the cell. By the forces that set off that motion, the phonons' mean energy is 25 meV, and so the Huang–Rhys factor is 9.6. That makes the band 0.18 eV wide at half its height in the cold, and 0.27 eV at 300 K. The two states' parabolas cross 2.2 eV up, which is the classical barrier to capture without light. Any error in HSE06's gap passes into these energies. Stiff modes rule the phonons' mean energy, so the Huang–Rhys factor is a lower bound. This hybrid's light, as it's calculated here, wasn't checked against measurement.", "HSE06 often makes so wide a gap too narrow, by a few tenths of an eV or, in the widest, by over 2 eV, so levels may lie further from one edge or both than is given, and one just inside the true gap may be missed."], "on DD-RSH-CAM": ["Our DFT code then relaxed the perfect cell and three of the defect's structures in DD-RSH-CAM, on the same lattice but without dispersion forces. The perfect cell's atoms moved by up to 0.02 Å, which gained 0.07 eV, and the defect's structures were given the same moves beforehand. The valence-band top and the gap of 2.85 eV are DD-RSH-CAM's by our DFT code for the crystal's own cell, whose atoms were relaxed likewise, but on a k-mesh and with its symmetry kept. That widened the gap by 0.09 eV. DD-RSH-CAM's share of exact exchange falls from 100% at short range to 14% at long range, which is the inverse of the crystal's electronic permittivity, and is half way between at 0.4 Å.", "At each structure's end our DFT code searched for a lower electronic state, with the net spin free. The atoms were held in that search, so it can miss a state that is lower only once they have moved. For the states that count it found none more than 0.03 eV lower.", "With r²SCAN+rVV10, VASP also relaxed the states that are stable or nearly so in a larger supercell, of 96 atoms whose images lie 15.1 Å apart, and corrected them likewise. That changed their energies by +0.06 eV at +1, −0.02 eV at 0 and +0.03 eV at −1. DD-RSH-CAM wasn't run in that cell, and its energies at those charges are given the same changes. Any other charge takes the change of the nearest one that was repeated.", "As the Fermi level rises through the gap, the defect's charge goes from +1 to 0, then −1. (+1/0) lies 1.00 eV above the valence-band top and 1.85 eV below the conduction-band bottom. (0/−1) lies 1.88 eV above the valence-band top and 0.97 eV below the conduction-band bottom.", "That puts (+1/0) 1.61 eV and (0/−1) 0.79 eV below HSE06's conduction-band bottom.", "At a charge of −1, it has 2 Ge at 2.54 Å, where Se had 2 Ge at 2.36 Å, and lies 0.4 Å off the site. At a charge of 0, with one unpaired electron and 64% of the atoms' spin on one Sb, it has 2 Ge at 2.62 Å, where Se had 2 Ge at 2.36 Å, and lies 0.5 Å off the site. At a charge of +1, it has 2 Ge at 2.69 to 2.80 Å and 2 Se at 2.97 to 3.12 Å, where Se had 2 Ge at 2.36 Å, and lies 0.9 Å off the site, and one Se atom has moved 0.7 Å towards the defect's site.", "The defect's own relaxation in DD-RSH-CAM gained 0.02 eV at +1, 0.02 eV at 0 and 0.05 eV at −1.", "At a charge of −1 the defect can capture a hole from the valence-band top, which frees 1.88 eV. The atoms then move, by 3.4 amu^½ Å in mass-weighted distance, and give 0.23 eV to phonons, so the emission peaks at 1.65 eV. Of that relaxation, 0.07 eV is the correction for the cell's size, mostly for the ions' polarisation beyond it. The motion and its forces are only those within the cell. By the forces that set off that motion, the phonons' mean energy is 26 meV, and so the Huang–Rhys factor is 9.0. That makes the band 0.18 eV wide at half its height in the cold, and 0.27 eV at 300 K. The two states' parabolas cross 2.9 eV up, which is the classical barrier to capture without light. Any error in DD-RSH-CAM's gap passes into these energies. Stiff modes rule the phonons' mean energy, so the Huang–Rhys factor is a lower bound. This hybrid's light, as it's calculated here, wasn't checked against measurement."]}, "run_times": ["HSE06 single point, with a search for lower states, in our DFT code, 2 runs (48 atoms): 146 to 280 s each on 8 vCPUs (AMD EPYC).", "HSE06 relaxation, with a search for lower states, in our DFT code, 5 runs (48 atoms): 101 to 671 s each on 8 vCPUs (AMD EPYC, Intel Xeon).", "HSE06 band edges of the host in our DFT code (6 atoms): 10 s on 16 vCPUs (AMD EPYC).", "HSE06 relaxation of the host's own cell in our DFT code (6 atoms): 11 s on 8 vCPUs (AMD EPYC).", "HSE06 band edges of the host in our DFT code (6 atoms): 81 s on 8 vCPUs (Intel Xeon).", "DD-RSH-CAM single point, with a search for lower states, in our DFT code, 2 runs (48 atoms): 196 to 347 s each on 8 vCPUs (AMD EPYC).", "DD-RSH-CAM relaxation, with a search for lower states, in our DFT code, 5 runs (48 atoms): 168 to 708 s each on 8 vCPUs (AMD EPYC, Intel Xeon).", "DD-RSH-CAM band edges of the host in our DFT code (6 atoms): 13 s on 16 vCPUs (AMD EPYC).", "DD-RSH-CAM relaxation of the host's own cell in our DFT code (6 atoms): 17 s on 8 vCPUs (AMD EPYC).", "DD-RSH-CAM band edges of the host in our DFT code (6 atoms): 32 s on 8 vCPUs (Intel Xeon).", "HSE06 single point of a reference in our DFT code, 2 runs (2 to 3 atoms): 17 to 18 s each on 8 vCPUs (AMD EPYC).", "r²SCAN+rVV10 single point, with a search for lower states, in our DFT code, 4 runs (48 atoms): 47 to 96 s each on 8 vCPUs (AMD EPYC, Intel Xeon).", "r²SCAN+rVV10 single point of a reference in our DFT code, 2 runs (2 to 3 atoms): 3 to 10 s each on 8 vCPUs (AMD EPYC).", "G₀W₀ of the host in our DFT code (6 atoms): 13 s on 16 vCPUs (AMD EPYC).", "G₀W₀ of a doped supercell in our DFT code, 2 runs (48 atoms): 53 to 77 s each on 16 vCPUs (AMD EPYC)."]}